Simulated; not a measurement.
{"reaction": "In(NMe2)2(OiPr) → In(NMe2)2 + OiPr", "what": "Loss of OiPr from bis(dimethylamido)(isopropoxo)indium as a radical, in the gas", "ligands": {"NMe2": "dimethylamido", "OiPr": "isopropoxo"}, "about": "Each species is calculated as one uncharged molecule in vacuum, in its lowest form found, whatever its form in a real solid, liquid or vapour. Molecules are chosen to fill series, and some have never been made.", "series": ["Loss of OiPr from M(NMe2)2(OiPr) as a radical, in the gas", "Loss of X from In(NMe2)2X as a radical, in the gas", "Loss of OiPr from In(OiPr)Z2 as a radical, in the gas", "Loss of OiPr from In(OiPr)ₙ(NMe2)₃₋ₙ as a radical, in the gas"], "method": {"program": "The DFT code, in Gaussian basis sets, with all electrons and scalar relativity (X2C).", "structures": "Shapes, conformers and spins were searched with the learned potential OrbMol-v2. The lowest few of each spin were then relaxed in PBE0-D3(BJ), which also gave the harmonic vibrations. That used x2c-TZVPPall on C and H, and the energies' basis on other atoms.", "energies": "Single points on those structures, each with a search for lower electronic states, in x2c-TZVPPall (quadruple zeta from K on) with added diffuse functions, and with no counterpoise correction. Open shells are unrestricted, and so is a singlet where that lowers it. Each species has the spin that is lowest in ωB97M-V, which is the main method. ωB97M(2) is a double hybrid.", "CCSD(T)": "On restricted Hartree–Fock orbitals, in x2c-TZVPPall, plus MP2's change on going to x2c-QZVPPall with added diffuse functions. Hf to Hg instead have cc-pwCVTZ-PP and cc-pwCVQZ-PP, with core potentials. The valence is correlated, with any shells just under it, and the rest is frozen. It isn't extrapolated to a complete basis.", "thermal_terms": "An ideal gas at 1 bar, of rigid rotors with PBE0-D3(BJ)'s unscaled harmonic vibrations. The entropy of modes under about 100 cm⁻¹ is damped by Grimme's formula. Only one conformer counts, so entropies and free energies of floppy molecules are rough. All the methods share these terms, and the spin–orbit shift.", "charges_and_bond_orders": "Intrinsic charges and spin populations come from the DFT code's own form of intrinsic atomic orbitals, and bond orders are Wiberg–Mayer indices in similar orbitals.", "spin_orbit_coupling": "Its shift is that of self-consistent two-component PBE0, in a triple-zeta basis with spin–orbit core potentials on heavy atoms. A light degenerate radical has its first-order lowering instead, and a free F, Cl or Br atom has its hydride's shift plus that lowering (an atom's from the DFT code's built-in PBE atom)."}, "check_against_measurements": "This reaction counts as unchecked, as the check had too few cases like it. On 36 measured main-group bond enthalpies (nearly all to H, halogens or alkyls, and none of them to Ga or In), ωB97M-V is off by a mean of 10 kJ/mol (3.1%), and passes the marks that were set beforehand.", "check_of_the_search": "Of 139 random reactions that were searched again, with 2.5 times the effort and other random starts, 0 of 263 species and 2 of 32 saddles came out over 4 kJ/mol lower. The largest fall in a barrier was 41 kJ/mol (13%). The reaction enthalpies moved by a mean of 0.1 kJ/mol (0.04%). That leaves out 1 whose repeat hadn't ended.", "doubts": ["Some of these results are doubtful; see the notes after them."], "products_less_reactants": {"enthalpy_at_298_K_kJ_per_mol": {"ωB97M-V": 309.0, "PBE0-D3(BJ)": 280.3, "r²SCAN-D4": 262.8, "ωB97M(2)": 315.0, "CCSD(T)": 314.2}, "agreement": "The 5 values agree on its sign. They span 52 kJ/mol, or 17% of ωB97M-V's.", "its_parts_kJ_per_mol": {"ωB97M-V electronic energy": 320.8, "spin–orbit shift": 0.0, "PBE0-D3(BJ) zero-point energy": -11.3, "heating to 298 K": -0.6}, "PBE0-D3(BJ)_entropy_at_298_K_J_per_mol_K": 181, "ωB97M-V_Gibbs_energy_at_1_bar_kJ_per_mol": {"298 K": 255, "500 K": 214, "700 K": 173}, "D3(BJ)_dispersion's_part_of_PBE0's_value_kJ_per_mol": 12.6}, "the_broken_bond_in_PBE0-D3(BJ)": {"ligand": "OiPr", "distances_Å": {"In–O": 1.994}, "bond_order": 0.74, "relaxed_force_constant_N_per_m": 270, "ligand's_intrinsic_charge_e": -0.48, "ligand's_Bader_charge_e": -0.65, "electronic_energy_to_part_the_unrelaxed_fragments_kJ_per_mol": 317, "their_relaxation_afterwards_kJ_per_mol": {"the rest": -21, "the ligand": -5}}, "ceilings_on_the_rate": {"method": "A rough ceiling, as no path was searched: the equilibrium constant, times the rate at which the two products would rejoin if every collision of hard spheres 5 Å across did so, and at most kT/h. A barrier to rejoining, a change of spin or the need to line up makes the real rate lower, perhaps by powers of ten. It's the forward rate alone, in the high-pressure limit, so a small molecule at a reactor's pressure can be far slower, and a surface far faster. The rates aren't checked against measurements, and an error of 10 kJ/mol changes one 8-fold at 300 °C. The methods share their entropies, whose error can be tenfold too, and isn't in the spread.", "200 °C": {"log10_of_the_rate_per_s": {"ωB97M-V": -14.5, "PBE0-D3(BJ)": -11.4, "r²SCAN-D4": -9.4, "ωB97M(2)": -15.2, "CCSD(T)": -15.1}, "spread_across_methods_in_powers_of_ten": 5.8, "in_ωB97M-V": {"set_by": "the products' parting", "ΔH_kJ_per_mol": 307, "log10_of_the_prefactor_of_exp(−ΔH/RT)_per_s": 19.4}}, "300 °C": {"log10_of_the_rate_per_s": {"ωB97M-V": -8.5, "PBE0-D3(BJ)": -5.9, "r²SCAN-D4": -4.3, "ωB97M(2)": -9.0, "CCSD(T)": -8.9}, "spread_across_methods_in_powers_of_ten": 4.8, "in_ωB97M-V": {"set_by": "the products' parting", "ΔH_kJ_per_mol": 306, "log10_of_the_prefactor_of_exp(−ΔH/RT)_per_s": 19.5}}, "400 °C": {"log10_of_the_rate_per_s": {"ωB97M-V": -4.2, "PBE0-D3(BJ)": -2.0, "r²SCAN-D4": -0.6, "ωB97M(2)": -4.7, "CCSD(T)": -4.6}, "spread_across_methods_in_powers_of_ten": 4.0, "in_ωB97M-V": {"set_by": "the products' parting", "ΔH_kJ_per_mol": 305, "log10_of_the_prefactor_of_exp(−ΔH/RT)_per_s": 19.5}}}, "species": [{"species": "In(NMe2)2(OiPr)", "name": "bis(dimethylamido)(isopropoxo)indium", "formula": "C7H19InN2O", "spin": "singlet", "starts_relaxed": {"by the learned potential": 32, "by DFT, until clearly higher": 2}, "in_PBE0-D3(BJ)": {"bonds_to_the_centre": [{"ligand": "NMe2", "count": 2, "distances_Å": {"In–N": 2.004}, "bond_order": 0.91, "relaxed_force_constant_N_per_m": 273, "ligand's_intrinsic_charge_e": -0.33}, {"ligand": "OiPr", "count": 1, "distances_Å": {"In–O": 1.994}, "bond_order": 0.74, "relaxed_force_constant_N_per_m": 270, "ligand's_intrinsic_charge_e": -0.48}], "angles_degrees": {"N–In–N": [128], "N–In–O": [110, 122]}, "centre's_charge_e": {"intrinsic": 1.14, "Bader": 1.68}, "dipole_moment_D": 1.68, "highest_filled_level_eV": -5.78, "orbital_gap_eV": 4.82, "zero_point_energy_kJ_per_mol": 682.0, "entropy_at_298_K_J_per_mol_K": 559, "strongest_harmonic_infrared_bands_[cm⁻¹,km/mol]": [[1005, 313], [1169, 113], [1241, 130], [2957, 531], [2992, 233]], "atoms_Å": "In 0.000 0.000 0.000; C 2.600 -0.406 -1.575; N 1.766 -0.818 -0.480; C 2.160 -2.082 0.087; H 3.653 -0.340 -1.262; H 2.314 0.580 -1.946; H 2.563 -1.106 -2.425; H 1.508 -2.356 0.917; H 2.130 -2.899 -0.652; H 3.190 -2.035 0.471; C -2.039 2.236 -0.202; N -0.826 1.680 -0.741; C -0.517 2.200 -2.047; H -2.243 1.849 0.798; H -2.921 2.023 -0.828; H -1.962 3.329 -0.119; H -0.385 3.291 -2.013; H -1.311 1.996 -2.783; H 0.408 1.772 -2.439; C -3.008 -1.287 0.828; C -2.100 -0.893 1.982; C -2.269 -1.833 3.161; O -0.746 -0.911 1.609; H -2.750 -2.290 0.479; H -2.901 -0.590 -0.010; H -4.059 -1.283 1.124; H -2.388 0.119 2.313; H -2.015 -2.853 2.863; H -3.297 -1.822 3.530; H -1.604 -1.539 3.973"}}, {"species": "In(NMe2)2", "name": "bis(dimethylamido)indium", "formula": "C4H12InN2", "spin": "doublet", "⟨S²⟩_in_ωB97M-V": 0.765, "starts_relaxed": {"by the learned potential": 32, "by DFT, until clearly higher": 1}, "in_PBE0-D3(BJ)": {"bonds_to_the_centre": [{"ligand": "NMe2", "count": 2, "distances_Å": {"In–N": 2.11}, "bond_order": 0.89, "relaxed_force_constant_N_per_m": 100, "ligand's_intrinsic_charge_e": -0.27}], "angles_degrees": {"N–In–N": [103]}, "centre's_charge_e": {"intrinsic": 0.55, "Bader": 0.89}, "centre's_intrinsic_spin_population": 0.42, "dipole_moment_D": 0.01, "highest_filled_level_eV": -5.43, "orbital_gap_eV": 2.42, "zero_point_energy_kJ_per_mol": 422.8, "entropy_at_298_K_J_per_mol_K": 440, "strongest_harmonic_infrared_bands_[cm⁻¹,km/mol]": [[967, 51], [1119, 113], [1444, 134], [2954, 794], [2990, 161]], "atoms_Å": "In 0.000 0.000 0.000; C 2.932 1.021 -0.146; N 1.710 1.076 0.610; C 1.530 2.359 1.241; H 3.005 1.802 -0.919; H 3.795 1.158 0.523; H 3.045 0.052 -0.637; H 0.587 2.391 1.792; H 1.542 3.202 0.532; H 2.345 2.541 1.958; C -0.682 -0.234 2.989; N -1.245 0.083 1.700; C -2.635 -0.278 1.624; H -1.192 0.344 3.774; H -0.785 -1.295 3.263; H 0.379 0.024 3.021; H -3.215 0.298 2.361; H -2.824 -1.342 1.836; H -3.043 -0.056 0.636"}}, {"species": "OiPr", "name": "isopropoxyl radical", "formula": "C3H7O", "smiles": "CC(C)[O]", "spin": "doublet", "⟨S²⟩_in_ωB97M-V": 0.754}], "notes_on_the_results": {"doubts": ["The DFT code warned of In(NMe2)2 in CCSD(T) (large singles), so that method's value is less sure."]}, "run_times": ["search over shapes, conformers and spins, with the learned potential OrbMol-v2, 3 runs (11 to 30 atoms): 14 to 225 s each on 4 vCPUs (AMD EPYC).", "PBE0-D3(BJ) relaxations and vibrations, in the DFT code (30 atoms): 428 s on 16 vCPUs (AMD EPYC).", "single points in four functionals, with PBE0's charges and bond orders, in the DFT code (30 atoms): 199 s on 16 vCPUs (AMD EPYC).", "PBE0-D3(BJ) relaxations and vibrations, in the DFT code (19 atoms): 349 s on 8 vCPUs (AMD EPYC).", "single points in four functionals, with PBE0's charges and bond orders, in the DFT code (19 atoms): 111 s on 8 vCPUs (AMD EPYC).", "PBE0-D3(BJ) relaxations and vibrations, in the DFT code (11 atoms): 35 s on 4 vCPUs (AMD EPYC).", "single points in four functionals, with PBE0's charges and bond orders, in the DFT code (11 atoms): 49 s on 4 vCPUs (AMD EPYC).", "PBE0 single points without and with spin–orbit coupling, in the DFT code, 2 runs (19 to 30 atoms): 31 to 69 s each on 8 vCPUs (AMD EPYC).", "CCSD(T) in a triple-zeta basis, and MP2 in a quadruple-zeta one, in the DFT code (30 atoms): 61 s on one H200.", "CCSD(T) in a triple-zeta basis, and MP2 in a quadruple-zeta one, in the DFT code, in which at least one calculation stopped for want of memory (19 atoms): 329 s on 16 vCPUs (AMD EPYC).", "CCSD(T) in a triple-zeta basis, and MP2 in a quadruple-zeta one, in the DFT code (19 atoms): 1,961 s on 32 vCPUs (AMD EPYC).", "PBE0 single points without and with spin–orbit coupling, in the DFT code (11 atoms): 33 s on 4 vCPUs (AMD EPYC).", "CCSD(T) in a triple-zeta basis, and MP2 in a quadruple-zeta one, in the DFT code (11 atoms): 95 s on 8 vCPUs (AMD EPYC).", "PBE0-D3(BJ) single points of the two unrelaxed fragments, in the DFT code (19 atoms): 16 s on 8 vCPUs (AMD EPYC)."]}